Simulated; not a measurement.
{"formula": "NaVO3", "space_group": "C2/c", "property": "relaxed structure and ground state", "method": {"name": "BLYP", "program": "dft", "in_general": "The crystal is relaxed with density functional theory in a plane-wave PAW code, using BLYP, a GGA functional, with spin. DFT starts from a learned potential's guess (PET-MAD or PET-OMat) where that lies near the starting structure, and from the starting structure too where the guess goes far. A few collinear magnetic orders are tried wherever a moment survives, and the relaxation keeps the starting symmetry unless such an order lowers it. All this is at 0 K, for perfectly ordered crystals, without zero-point energy, spin–orbit coupling, a Hubbard U or long-range dispersion forces.", "caveats": ["It was published in Cc, but has C2/c within 0.1 Å."]}, "values": {"volume_Å3_per_atom": 15.34, "density_g_per_cm3": 2.64, "formation_energy_eV_per_atom": -2.499, "band_gap_eV": 3.13, "least_direct_gap_eV": 3.17, "magnetic_order": "none"}, "structure": {"cell": {"a": 10.945, "b": 9.967, "c": 6.012, "beta": 110.67}, "sites": [["Na", "4e", 0, 0.095, 0.25], ["Na", "4e", 0, 0.7292, 0.25], ["V", "8f", 0.2069, 0.4139, 0.2213], ["O", "8f", 0.13, 0.0981, 0.6713], ["O", "8f", 0.1384, 0.2633, 0.1756], ["O", "8f", 0.1523, 0.4931, 0.9305]], "relaxed_in": "BLYP", "starting_structure": "a measured one from the Crystallography Open Database", "before_relaxation": {"space_group": "Cc", "cell": {"a": 10.494, "b": 9.434, "c": 5.863, "beta": 108.8}, "sites": [["Na", "4a", 0, 0.088, 0], ["Na", "4a", 0, 0.295, 0.5], ["V", "4a", 0.2076, 0.4102, 0.9887], ["V", "4a", 0.2925, 0.0897, 0.5109], ["O", "4a", 0.127, 0.099, 0.414], ["O", "4a", 0.143, 0.252, 0.933], ["O", "4a", 0.147, 0.494, 0.213], ["O", "4a", 0.352, 0.008, 0.292], ["O", "4a", 0.356, 0.247, 0.574], ["O", "4a", 0.373, 0.399, 0.085]]}}, "measured": ["Measured at an unlisted temperature, in space group Cc: a = 10.494 Å, b = 9.434 Å, c = 5.863 Å and β = 108.80° (Ferroelectrics 9, 49, 1975; COD 1536810). The relaxed volume is 11.7% larger. The relaxed crystal is more symmetric than the measured one: its cell's shape differs by strains of up to 2.9%, and its atoms are displaced by up to 0.24 Å."], "notes_on_the_results": {"notes": ["Relaxed NaVO₃: space group C2/c, 20 atoms in the primitive cell, 15.34 Å³ per atom, 2.64 g/cm³", "The crystal began in space group Cc with 20 atoms in the primitive cell, and ended within 0.03 Å of this higher symmetry.", "Neighbours: Na1 has 6 O (2 at 2.41, 2 at 2.43 and 2 at 2.54 Å) [NaO₆ octahedron, angles 81 to 94°]. Na2 has 6 O (2 at 2.39, 2 at 2.47 and 2 at 2.75 Å). V has 4 O (1 at 1.66, 1 at 1.67 and 2 at 1.82 Å) [VO₄ tetrahedron, uneven bonds, angles 105 to 111°]. O1 has 1 V at 1.67 Å and 3 Na (1 at 2.39, 1 at 2.43 and 1 at 2.54 Å). O2 has 1 V at 1.66 Å and 2 Na at 2.41 and 2.47 Å. O3 has 2 V at 1.82 Å (144° apart) and 1 Na at 2.75 Å. The shortest Na–V distance is 3.26 Å, V–V 3.46 Å and Na–Na 3.48 Å.", "DFT ends in this structure both from the starting structure and from a learned potential's guess.", "Formation energy: −2.499 eV per atom, from bcc Na (space group Im-3m), bcc V (space group Im-3m) and O₂ molecules.", "Magnetism: no moments survive from a start with parallel spins.", "Band gap (BLYP): 3.13 eV, indirect, from a point near k = (0.16, 0, −0.32) to the zone-boundary point k = (1, 0, 0). The least direct gap is 3.17 eV, at a point near k = (0.18, 0.2, −0.19). Here k is in the reciprocal axes of the conventional cell."]}, "run_times": {"this_calculation": ["BLYP single point, 3 runs (20 atoms): from 11 s (120 k-points) to 17 s (36 k-points, spin-polarised) on 4 vCPUs (AMD EPYC), summing to 44 s.", "BLYP relaxation, 2 runs (20 atoms): 17 s (30 k-points, 6 steps) and 24 s (36 k-points, 8 steps) on 4 vCPUs (AMD EPYC).", "BLYP single point with band energies (20 atoms, 36 k-points, bands at 89 k-points): 6 s on 16 vCPUs (AMD EPYC).", "BLYP single point with band energies, 2 runs (20 atoms, 36 k-points): 7 s (bands at 15 k-points) and 10 s (bands at 42 k-points) on 4 vCPUs (AMD EPYC).", "Together these used 8.4 vCPU-minutes."]}}